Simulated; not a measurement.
{"material": "amorphous Nb₀.₉Hf₀.₁O₂.₄₅ on 4H-SiC", "family": "amorphous insulators on GaN and silicon carbide", "design": {"channel": "4H-SiC", "host": "Nb", "guest": "Hf", "share": 0.1, "nitrogen": 0}, "what": "one cell of amorphous Nb₀.₉Hf₀.₁O₂.₄₅", "formula": "Hf3Nb26O71", "method": "Quenched from the melt with the learned potential PET-MAD, which also gave the vibrations, and relaxed with its cell in r²SCAN (our DFT code). The gap with vibrations is from one snapshot, so its difference from the gap at rest is noisy. A gap is at Γ. It passes over one filled level for every 20 anions, and up to as many empty ones that are spread over fewer than ten atoms. Our DFT code is version 0.2.0, and VASP is version 6.6.1, in our patched build r10. PET-MAD gives forces in two ways, as the gradient of its energy and by a quicker direct prediction, which needn't agree with it. This cell was quenched with the gradient, and the glasses in the method's own check against measurements with the direct forces. The optical permittivity is from r²SCAN in VASP.", "check_against_measurements": {"summary": "Barriers for holes were compared with 18 photoemission values from three groups, mostly of simple oxides on GaN. A change of insulator within one group's values was 0.63 eV off, against 1.03 eV for predicting no change, but among the metal oxides alone it was hardly better than predicting no change. Barriers for electrons failed the same check (1.6 eV off, no better than no change), and oxynitrides, the interface's own dipole and the other properties are unchecked.", "properties": {"barrier for holes": {"bar": "missed, with an error in a change of 0.63 eV, where 0.5 was allowed and predicting no change gives 1.03", "least_change_taken_as_resolved": "0.65 eV"}}, "failed": {"barrier for electrons": "an error in a change of 1.63 eV, against a bar of 0.50 and 1.60 for predicting no change"}}, "known_limit": "Against 12 measured cases on GaN and SiC, ten of this method's conduction edges were within about 0.8 eV, as often high as low. MgO's was about 3 eV too low, and that of an oxide of Al and Ti 1.5 eV too high. So a change in the barrier for electrons between insulators was no better than predicting none.", "caveats": ["By our own rule, a cell is partly crystallised if its cations' strongest Bragg peak is over half a perfect crystal's. Glassy ones have 0.15 to 0.4 of it, and some lie between.", "The hybrid's gaps of these glasses can miss those of real films by about 2 eV either way. Silica's is 9.9 eV against a measured 8.9 (Afanas'ev and Stesmans, 2000), and MgO's barriers on GaN are 2.3 eV for holes and 0.1 for electrons, against a measured 1.2 and 2.8 (Supardan and colleagues, 2019)."], "quench_ps": 14.4, "partly_crystallised": false, "density_g_cm3": 4.398, "optical_permittivity_zz": 4.305, "gap_ev": {"r2scan": 3.437, "hse06": 4.443, "dielectric_dependent_pbe0": 5.047, "dielectric_dependent_pbe0_with_vibrations": 4.805}, "cations": {"Hf": {"anions_around": 6.0, "median_bond_angstrom": 2.084}, "Nb": {"anions_around": 5.308, "median_bond_angstrom": 1.952}}, "largest_force_left_ev_angstrom": 0.026, "structure_from_learned_potential": {"lattice_angstrom": [[11.641, 0.0, 0.0], [0.0, 11.641, 0.0], [0.0, 0.0, 11.641]], "sites_fractional": [["Hf", 0.2957, 0.6887, 0.6427], ["O", 0.9945, 0.6421, 0.1469], ["O", 0.7745, 0.5494, 0.2173], ["O", 0.3447, 0.3319, 0.5459], ["Nb", 0.0121, 0.8855, 0.2801], ["Nb", 0.4118, 0.6325, 0.3479], ["Nb", 0.0865, 0.1544, 0.6219], ["Nb", 0.8057, 0.7521, 0.6443], ["O", 0.0959, 0.4481, 0.1689], ["O", 0.4108, 0.8241, 0.6033], ["O", 0.5339, 0.1885, 0.8821], ["Nb", 0.4426, 0.8846, 0.1649], ["O", 0.1592, 0.4752, 0.4617], ["O", 0.5385, 0.9725, 0.7676], ["O", 0.3257, 0.9893, 0.1779], ["Nb", 0.5624, 0.3575, 0.903], ["Nb", 0.1819, 0.9201, 0.8218], ["O", 0.6426, 0.7863, 0.6348], ["Nb", 0.7255, 0.7745, 0.9039], ["O", 0.5852, 0.9234, 0.2352], ["O", 0.2094, 0.2929, 0.744], ["O", 0.3969, 0.7849, 0.2911], ["O", 0.3138, 0.1412, 0.9149], ["O", 0.6715, 0.303, 0.0354], ["O", 0.773, 0.6429, 0.798], ["Nb", 0.9297, 0.5036, 0.1997], ["O", 0.1177, 0.9986, 0.3361], ["O", 0.6062, 0.3971, 0.769], ["Nb", 0.8044, 0.0167, 0.4909], ["Nb", 0.9304, 0.3417, 0.9018], ["Hf", 0.0712, 0.2769, 0.1247], ["O", 0.7559, 0.7694, 0.2854], ["O", 0.9593, 0.5413, 0.3533], ["O", 0.2259, 0.5313, 0.6796], ["Nb", 0.4392, 0.641, 0.942], ["Nb", 0.8134, 0.2256, 0.6958], ["O", 0.9019, 0.4635, 1.0], ["Nb", 0.2095, 0.396, 0.6011], ["O", 0.0127, 0.7609, 0.3687], ["O", 0.0904, 0.3119, 0.9432], ["Nb", 0.0214, 0.7676, 0.0441], ["O", 0.9128, 0.2269, 0.0311], ["O", 0.962, 0.4599, 0.7847], ["O", 0.911, 0.3323, 0.2064], ["O", 0.4284, 0.7668, 0.059], ["O", 0.1508, 0.2423, 0.2798], ["Nb", 0.7726, 0.2368, 0.1369], ["O", 0.5719, 0.7371, 0.8929], ["O", 0.1309, 0.051, 0.7486], ["O", 0.7757, 0.8681, 0.7934], ["O", 0.7777, 0.1629, 0.4305], ["O", 0.5353, 0.5145, 0.9694], ["Nb", 0.5386, 0.9122, 0.6174], ["O", 0.7749, 0.3245, 0.5797], ["O", 0.0771, 0.8867, 0.9386], ["Nb", 0.4587, 0.0467, 0.8935], ["Nb", 0.7447, 0.9069, 0.1979], ["O", 0.9731, 0.0832, 0.5438], ["O", 0.9598, 0.6988, 0.7076], ["O", 0.8655, 0.8793, 0.5759], ["O", 0.3776, 0.6127, 0.4984], ["O", 0.3075, 0.5774, 0.0258], ["O", 0.9675, 0.2198, 0.7447], ["O", 0.762, 0.0848, 0.6546], ["O", 0.6991, 0.4661, 0.419], ["O", 0.8726, 0.7175, 0.9704], ["Nb", 0.7314, 0.619, 0.363], ["O", 0.7571, 0.0797, 0.1587], ["Nb", 0.3846, 0.1769, 0.4895], ["Hf", 0.2667, 0.483, 0.1539], ["O", 0.3916, 0.3697, 0.8829], ["Nb", 0.2109, 0.0978, 0.2493], ["O", 0.232, 0.1313, 0.5457], ["Nb", 0.94, 0.6113, 0.8381], ["O", 0.377, 0.6548, 0.7989], ["O", 0.2277, 0.6179, 0.2866], ["O", 0.1346, 0.1116, 0.1101], ["Nb", 0.2594, 0.2869, 0.9012], ["O", 0.0704, 0.6561, 0.9269], ["O", 0.3319, 0.9302, 0.8701], ["O", 0.5048, 0.9899, 0.028], ["O", 0.4065, 0.4992, 0.2568], ["O", 0.6567, 0.9593, 0.4937], ["O", 0.1886, 0.8021, 0.7207], ["O", 0.1174, 0.8303, 0.1642], ["O", 0.782, 0.2862, 0.8428], ["O", 0.4598, 0.0558, 0.5583], ["O", 0.7973, 0.6606, 0.5096], ["Nb", 0.686, 0.3045, 0.432], ["O", 0.5749, 0.65, 0.362], ["O", 0.3543, 0.1465, 0.3389], ["Nb", 0.1125, 0.6145, 0.3991], ["O", 0.1673, 0.6983, 0.5184], ["O", 0.7105, 0.8567, 0.0505], ["O", 0.8649, 0.9614, 0.3391], ["O", 0.6932, 0.2897, 0.2696], ["O", 0.9128, 0.8743, 0.1405], ["O", 0.0738, 0.307, 0.5686], ["O", 0.5405, 0.2589, 0.467], ["O", 0.2564, 0.3282, 0.0745]]}, "structure_after_r2scan": {"lattice_angstrom": [[11.38, 0.048, -0.002], [0.048, 11.673, -0.158], [-0.002, -0.158, 11.619]], "sites_fractional": [["Hf", 0.2929, 0.6881, 0.6396], ["O", 0.9975, 0.6413, 0.1429], ["O", 0.7658, 0.5411, 0.2081], ["O", 0.3407, 0.3379, 0.5543], ["Nb", 0.0174, 0.8885, 0.2828], ["Nb", 0.4236, 0.6304, 0.3503], ["Nb", 0.0847, 0.1688, 0.6396], ["Nb", 0.8167, 0.7621, 0.6417], ["O", 0.0968, 0.4485, 0.1754], ["O", 0.4086, 0.827, 0.602], ["O", 0.5362, 0.1807, 0.8814], ["Nb", 0.4415, 0.8761, 0.1648], ["O", 0.1477, 0.4676, 0.4569], ["O", 0.5414, 0.9605, 0.7766], ["O", 0.3229, 0.9835, 0.18], ["Nb", 0.5754, 0.3442, 0.8727], ["Nb", 0.1786, 0.9225, 0.8243], ["O", 0.6481, 0.7939, 0.6334], ["Nb", 0.7308, 0.7811, 0.8988], ["O", 0.5864, 0.9153, 0.2391], ["O", 0.2019, 0.2866, 0.7437], ["O", 0.3976, 0.7783, 0.2894], ["O", 0.3115, 0.1381, 0.9135], ["O", 0.674, 0.293, 0.0334], ["O", 0.7796, 0.6514, 0.787], ["Nb", 0.9233, 0.5003, 0.179], ["O", 0.1169, 0.0056, 0.3463], ["O", 0.5803, 0.358, 0.7265], ["Nb", 0.794, 0.0224, 0.4899], ["Nb", 0.9244, 0.3359, 0.9033], ["Hf", 0.0765, 0.2748, 0.1272], ["O", 0.7654, 0.764, 0.2827], ["O", 0.9396, 0.5569, 0.346], ["O", 0.2109, 0.5355, 0.6804], ["Nb", 0.4485, 0.6317, 0.9315], ["Nb", 0.8123, 0.2185, 0.6861], ["O", 0.8948, 0.46, 0.0129], ["Nb", 0.1964, 0.4013, 0.599], ["O", 0.0201, 0.7669, 0.3695], ["O", 0.09, 0.3183, 0.9491], ["Nb", 0.0295, 0.7665, 0.0467], ["O", 0.9118, 0.2246, 0.0276], ["O", 0.961, 0.4617, 0.7958], ["O", 0.9124, 0.3304, 0.208], ["O", 0.4336, 0.7589, 0.0554], ["O", 0.1636, 0.2477, 0.2822], ["Nb", 0.7704, 0.2344, 0.1378], ["O", 0.576, 0.7363, 0.8886], ["O", 0.1302, 0.0536, 0.7511], ["O", 0.7876, 0.8765, 0.7947], ["O", 0.7719, 0.1625, 0.4212], ["O", 0.5555, 0.5071, 0.9316], ["Nb", 0.5379, 0.9148, 0.6196], ["O", 0.7832, 0.3217, 0.5767], ["O", 0.0722, 0.8871, 0.9389], ["Nb", 0.4599, 0.0397, 0.8994], ["Nb", 0.7472, 0.9105, 0.1972], ["O", 0.9376, 0.1164, 0.5791], ["O", 0.9724, 0.7025, 0.7014], ["O", 0.869, 0.8929, 0.573], ["O", 0.3802, 0.6117, 0.4998], ["O", 0.3235, 0.5654, 0.0244], ["O", 0.9632, 0.2224, 0.7725], ["O", 0.7264, 0.0921, 0.6514], ["O", 0.7053, 0.4684, 0.4202], ["O", 0.8783, 0.717, 0.9644], ["Nb", 0.7525, 0.6217, 0.3576], ["O", 0.7572, 0.0748, 0.161], ["Nb", 0.3889, 0.1841, 0.5006], ["Hf", 0.2738, 0.4811, 0.1554], ["O", 0.396, 0.3618, 0.8823], ["Nb", 0.2145, 0.098, 0.2573], ["O", 0.2164, 0.1468, 0.5464], ["Nb", 0.9493, 0.618, 0.8307], ["O", 0.377, 0.6494, 0.7932], ["O", 0.2283, 0.612, 0.2877], ["O", 0.1293, 0.107, 0.1193], ["Nb", 0.2607, 0.285, 0.9005], ["O", 0.0822, 0.6573, 0.9245], ["O", 0.3303, 0.9249, 0.8781], ["O", 0.5064, 0.9879, 0.0351], ["O", 0.4168, 0.4964, 0.2571], ["O", 0.6458, 0.9609, 0.486], ["O", 0.1875, 0.807, 0.7181], ["O", 0.1273, 0.8296, 0.1664], ["O", 0.7686, 0.3004, 0.8327], ["O", 0.4526, 0.0681, 0.5845], ["O", 0.8098, 0.6667, 0.511], ["Nb", 0.6858, 0.3125, 0.4296], ["O", 0.5858, 0.649, 0.3677], ["O", 0.3595, 0.1346, 0.3529], ["Nb", 0.1039, 0.6086, 0.3932], ["O", 0.1582, 0.6874, 0.5187], ["O", 0.7144, 0.8581, 0.0488], ["O", 0.8632, 0.9609, 0.3404], ["O", 0.6859, 0.2926, 0.2674], ["O", 0.918, 0.8734, 0.1419], ["O", 0.0515, 0.3203, 0.5893], ["O", 0.5374, 0.2645, 0.4677], ["O", 0.2604, 0.3237, 0.0774]]}, "run_times": ["r²SCAN and HSE06 on the channel's crystal in our DFT code (8 atoms): 8 s on 16 vCPUs (Intel Xeon).", "melt and quench of the insulator on the channel with PET-MAD, 10 runs (273 atoms): 1,154 to 2,070 s each on 16 vCPUs (AMD EPYC).", "r²SCAN relaxation of the stack in our DFT code, 10 runs (369 atoms): 329 to 672 s each on 16 vCPUs (AMD EPYC, Intel Xeon).", "melt, quench and vibrations of the glass with PET-MAD, on its energy's gradient, 6 runs (100 atoms): 2,597 to 3,628 s each on 4 vCPUs (AMD EPYC, Intel Xeon).", "r²SCAN relaxation of the glass in our DFT code, 6 runs (100 atoms): 145 to 1,783 s each on 16 vCPUs (AMD EPYC, Intel Xeon).", "levels of the glass in our DFT code, once with HSE06 and twice with dielectric-dependent PBE0, 6 runs (100 atoms): 257 to 800 s each on 16 vCPUs (AMD EPYC, Intel Xeon)."]}